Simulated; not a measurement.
{"formula": "Ti2VIr2CuAl2", "space_group": "P-4m2", "property": "electric field gradients and quadrupole couplings", "method": {"name": "r²SCAN", "program": "dft", "known_error": "These runs use the DFT code's usual PAW data, as the ground state did."}, "notes": ["The gradients are for atoms at rest. Vzz is the tensor's principal value of largest size. A coupling is the size of eQVzz/h, for the isotope's tabulated quadrupole moment Q (Stone, IAEA, INDC(NDS)-0833, 2021). A site's number counts its element's sites in the structure's order.", "Spin–orbit coupling is left out, which can move the gradients at and beside Ir. In our tests it moved some heavy elements' by next to nothing, and Bi's in Bi₂Se₃ by over half.", "The gradients are those of the magnetic state, whose order, uneven filling of the orbitals or slight distortion can give a site a gradient or an asymmetry that the structure's symmetry forbids. Where it makes a site's atoms differ, the largest is given. An NQR line leaves out the hyperfine field of that order, which would split it.", "The remaining notes are on the crystal's structure and ground state.", "r²SCAN can give a metal moments that are too large, or that the real one lacks, and can choose the wrong order."], "caution": "Some of these results are doubtful; see the notes after them.", "values": {"sites": {"Ti": {"Vzz_1e21_V_per_m2": 0.12, "asymmetry": 0.44, "isotope": "49Ti", "quadrupole_coupling_size_MHz": 0.744, "highest_NQR_line_MHz": 0.156}, "V": {"Vzz_1e21_V_per_m2": -0.12, "asymmetry": 0.0, "isotope": "51V", "quadrupole_coupling_size_MHz": 0.146, "highest_NQR_line_MHz": 0.031}, "Ir1": {"Vzz_1e21_V_per_m2": 15.6, "asymmetry": 0.0, "Vzz_axis": "along c", "isotope": "191Ir", "quadrupole_coupling_size_MHz": 308, "highest_NQR_line_MHz": 154}, "Ir2": {"Vzz_1e21_V_per_m2": -15.4, "asymmetry": 0.0, "Vzz_axis": "along c", "isotope": "191Ir", "quadrupole_coupling_size_MHz": 303, "highest_NQR_line_MHz": 152}, "Cu": {"Vzz_1e21_V_per_m2": null}, "Al": {"Vzz_1e21_V_per_m2": -0.88, "asymmetry": 0.78, "isotope": "27Al", "quadrupole_coupling_size_MHz": 3.13, "highest_NQR_line_MHz": 0.859}}}, "structure": {"cell": {"a": 4.3, "c": 6.125}, "sites": [["Ti", "2g", 0, 0.5, 0.2494], ["V", "1a", 0, 0, 0], ["Ir", "1b", 0.5, 0.5, 0], ["Ir", "1d", 0, 0, 0.5], ["Cu", "1c", 0.5, 0.5, 0.5], ["Al", "2g", 0, 0.5, 0.7421]], "relaxed_in": "r²SCAN", "starting_structure": "a calculated one from the Open Quantum Materials Database"}, "ground_state": {"method": "r²SCAN", "program": "dft", "energy_above_hull_meV_per_atom": 0, "magnetic_order": "ferromagnetic"}, "notes_on_the_results": {"notes": ["In 10²¹ V/m², Vzz comes out as −0.15 (asymmetry 0.00) at Cu. That isn't given as a value, since it changes much with the k-points.", "By Löwdin's projections in the DFT code, Ir1's d orbitals hold 8.03 electrons, and dxy + dx²−y² − (dxz + dyz)/2 − dz² is −0.06, with z along the axis of Vzz; Ir2's d orbitals hold 8.10 electrons, and dxy + dx²−y² − (dxz + dyz)/2 − dz² is +0.06, with z along the axis of Vzz. These counts move charge from anions to cations, so they compare only between sites with like neighbours, and to about 0.03 electron. A positive imbalance makes Vzz more positive, but uneven p orbitals, which aren't counted, often outweigh it.", "The gradient at Ir1 and Ir2 is less sure than the known error says.", "At Ti, V and Al, a coarser mesh of k-points may change the gradient by up to a quarter, or by 0.04 × 10²¹ V/m² where it is small."]}, "run_times": {"this_property": ["r²SCAN single point with electric field gradients (8 atoms, 3,528 k-points, spin-polarised): 3.5 min on 4 vCPUs (Intel Xeon).", "r²SCAN single point with electric field gradients on a coarser k-mesh as a check (8 atoms, 1,694 k-points, spin-polarised): 2.3 min on 4 vCPUs (Intel Xeon).", "r²SCAN single point (8 atoms, 784 k-points, spin-polarised): 1.9 min on 4 vCPUs (AMD EPYC).", "Together these used 31 vCPU-minutes."]}}